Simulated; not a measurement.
{"formula": "MgSc2Hf3N6", "space_group": "C2/m", "property": "orbital make-up of the electronic states", "method": {"name": "r²SCAN, with Löwdin's projections of the states", "program": "our DFT code", "known_error": "In our tests on 61 crystals, our DFT code and VASP agreed within 0.05 eV on a centre and 1 point on a share nine times in ten, but another choice of orbitals often changes a share by 10 to 60% of itself, and typically moves a centre by 0.1 eV, or by 0.3 for an early metal's d and 0.7 for a metal's p."}, "notes": ["Our DFT code projects the states on free atoms' orbitals, made orthogonal by Löwdin's method, and our own script averages over energy, so counts and shares are approximate.", "A shell's centre is the mean energy of the middle 80% of its filled states, over all its element's atoms, and its marks are the means around their 10% and 90% points. Its count includes its share of the bonds, so a formally empty shell has one too.", "What a shell has below the lowest energy that is counted, as in the 2s bands of N, O and F, is left out, so its count can be short.", "Energies are from the Fermi level, and states are counted down to −12 eV. A shell may have gaps between its marks, so its centre is a mean and needn't be a level. Weight in a distant band can pull a mark far out, and the centre too.", "Densities of states are of both spins, and are converged to about 5%, except beside narrow peaks and in dips. Those at the Fermi level are averaged over about 0.1 eV, so beside a steep edge they take in its tail.", "The rest of the states lies in shells that aren't named, such as most elements' outer s, or in no orbital, as between the atoms. Most metals' empty p shells aren't projected on, so their neighbours' counts and shares take in part of that weight.", "The d shell of Sc is wide enough to take in part of the neighbours' states, so its weight in the filled states and at the Fermi level can be too high.", "These states are calculated without spin–orbit coupling, which would split Hf 5d."], "values": {"filled_shells": {"Sc 3d": {"electrons_per_atom": 1.5, "centre_eV": -4.13, "lower_mark_eV": -6.5, "upper_mark_eV": -0.5}, "Hf 5d": {"electrons_per_atom": 2.2, "centre_eV": -4.97, "lower_mark_eV": -6.9, "upper_mark_eV": -1.3}, "N 2p": {"electrons_per_atom": 4.3, "centre_eV": -4.85, "lower_mark_eV": -6.6, "upper_mark_eV": -3.3}}, "states_at_the_fermi_level_per_eV_per_atom": 0.18, "mean_states_per_eV_per_atom_in_ranges_from_the_fermi_level": {"−1.5 to 0 eV": 0.11, "−0.3 to 0 eV": 0.18, "0 to 0.3 eV": 0.19, "0 to 1.5 eV": 0.26}, "shares_at_the_fermi_level_percent": {"Hf 5d": 45, "Sc 3d": 33, "N 2p": 19, "the rest": 4}, "states_at_the_fermi_level_per_eV_per_atom_of_its_element": {"Sc 3d": 0.36, "Hf 5d": 0.33, "N 2p": 0.068}}, "structure": {"cell": {"a": 13.857, "b": 3.18, "c": 6.359, "beta": 103.22}, "sites": [["Mg", "2a", 0, 0, 0], ["Sc", "4i", 0.3341, 0, 0.6682], ["Hf", "2c", 0, 0, 0.5], ["Hf", "4i", 0.3349, 0, 0.1659], ["N", "4i", 0.1652, 0, 0.5862], ["N", "4i", 0.168, 0, 0.08], ["N", "4i", 0.4985, 0, 0.2543]], "relaxed_in": "r²SCAN", "starting_structure": "a calculated one from the Alexandria database"}, "ground_state": {"method": "r²SCAN", "program": "our DFT code", "energy_above_hull_meV_per_atom": 12, "magnetic_order": "none"}, "notes_on_the_results": {"notes": ["Within 1.5 eV of the Fermi level the density of states, per eV and atom and averaged over about 0.1 eV, is highest (0.37) at +1.25 eV. Within 1.5 eV of the Fermi level it is lowest (0.039) at the lower end of that range."]}, "run_times": {"this_property": ["Our DFT code, r²SCAN single point with density of states (12 atoms, 726 k-points, 4,851-point k-mesh for the density of states): 80 s on 16 vCPUs (AMD EPYC)."]}}